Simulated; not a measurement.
{"formula": "KAuZrS3", "space_group": "P2_1/m", "property": "relaxed structure and formation energy", "method": {"name": "r²SCAN", "program": "dft", "known_error": "On compounds other than oxides and halides in our tests, it missed measured formation enthalpies by 0.06 eV per atom and volumes by 1.6% on average. Its competing phases and elements may have used any of our builds. Put on one zero, their energies agreed within 0.13 meV per atom in nine of ten, but about one magnetic run in fifty ended in another state."}, "notes": ["The values with spin–orbit coupling rest on a further run, with no atom moved. All the others leave it out.", "The hull is built from a list of measured and predicted phases of these elements, in the same method. Most of those were relaxed by a learned potential and then loosely by DFT, which in a few left the potential's cell as it was.", "In our tests the cohesive energies of 22 transition metals missed by 0.4 eV per atom on average, and a compound carries its elements' errors in proportion.", "A label such as S1 counts that element's sites, in the structure's order.", "The formation energy is relative to bcc K, fcc Au, ω-Zr (lower in r²SCAN than its usual form) and orthorhombic S₈.", "Our list of phases has no other structure of this formula, so none was compared."], "caution": "Some of these results are doubtful; see the notes after them.", "values": {"formation_energy_eV_per_atom": -1.336, "energy_above_hull_meV_per_atom": 21, "cohesive_energy_eV_per_atom": 4.47, "band_gap_eV": 0.48, "gap_is_direct": false, "least_direct_gap_eV": 0.51, "density_g_per_cm3": 4.91, "volume_Å3_per_atom": 23.86, "magnetic_order": "none", "formation_energy_with_spin_orbit_eV_per_atom": -1.339, "band_gap_with_spin_orbit_eV": 0.53, "least_direct_gap_with_spin_orbit_eV": 0.55, "dimensions_of_bonding": 3, "is_polar": false, "nearest_neighbours_Å": {"Au–S": 2.43, "Zr–S": 2.54, "K–S": 3.15}, "neighbours": {"K": "8 S at 3.15 to 3.88 Å, 1 Au at 3.30 Å and 2 K at 3.73 Å", "Au": "3 S (2 at 2.43 and 1 at 3.04 Å) and 2 Au at 2.64 Å [AuS₃, with angles of 94 and 100°; 1 more S at 3.40 Å]", "Zr": "6 S at 2.54 to 2.62 Å [ZrS₆ octahedron, angles 81 to 104°]", "S1": "2 Zr at 2.54 Å (94° apart), 1 Au at 3.04 Å and 3 K (2 at 3.28 and 1 at 3.40 Å)", "S2": "3 Zr (1 at 2.61 and 2 at 2.62 Å) and 2 K at 3.15 Å", "S3": "2 Au at 2.43 Å, 1 Zr at 2.56 Å and 3 K (2 at 3.60 and 1 at 3.88 Å)"}, "shortest_distances_of_other_pairs_Å": {"Au–Zr": 3.41, "Zr–Zr": 3.73}, "lowest_mixture_of_other_formulas": [{"formula": "K2Zr2S5", "space_group": "P2_1/m", "share_of_atoms": 0.5, "formation_energy_eV_per_atom": -1.77, "structure_is_from": "our own calculations"}, {"formula": "KAu3S2", "space_group": "P2_1/m", "share_of_atoms": 0.333, "formation_energy_eV_per_atom": -0.522, "structure_is_from": "our own calculations"}, {"formula": "ZrS2", "space_group": "P-3m1", "share_of_atoms": 0.167, "formation_energy_eV_per_atom": -1.793, "structure_is_from": "the Materials Project"}], "energy_above_that_mixture_meV_per_atom": 21}, "structure": {"cell": {"a": 8.468, "b": 3.735, "c": 9.56, "beta": 108.76}, "sites": [["K", "2e", 0.2127, 0.25, 0.2335], ["Au", "2e", 0.116, 0.25, 0.541], ["Zr", "2e", 0.6793, 0.25, 0.1562], ["S", "2e", 0.1235, 0.25, 0.8607], ["S", "2e", 0.5455, 0.25, 0.8689], ["S", "2e", 0.6917, 0.25, 0.4271]], "relaxed_in": "r²SCAN", "before_relaxation": {"source": "a calculated one from the Alexandria database", "space_group": "P2_1/m", "cell": {"a": 8.534, "b": 3.763, "c": 9.643, "beta": 109.23}, "sites": [["K", "2e", 0.2122, 0.25, 0.2311], ["Au", "2e", 0.1184, 0.25, 0.5453], ["Zr", "2e", 0.6797, 0.25, 0.1567], ["S", "2e", 0.1232, 0.25, 0.8593], ["S", "2e", 0.5451, 0.25, 0.8696], ["S", "2e", 0.6902, 0.25, 0.4255]]}}, "notes_on_the_results": {"notes": ["DFT reaches this structure both by itself and after a learned potential has taken the relaxation's first steps. No distortion of lower symmetry was looked for, except any that an order of spins or orbitals brings, so the crystal may be unstable against one.", "With a gap as narrow as this crystal's, r²SCAN can put the wrong valley lowest, as it does in Ge.", "Through its 3 S, Au shares edges with 2 Zr, and corners with 2 Au (Au–S–Au 100°). Through its 6 S, Zr shares edges with 2 Au and 4 Zr. That count leaves out K.", "No moments survive from a start with parallel spins.", "The band gap is indirect, from the zone-boundary point k = (0.5, 0, −0.5) to the zone-boundary point k = (0.5, 0, 0). The least direct gap lies at the zone-boundary point k = (0.5, 0, 0). Here k is in the reciprocal axes of the conventional cell.", "In r²SCAN, a gap as narrow as this crystal's is often half the real one, or less."]}, "run_times": {"relaxation_and_ground_state": ["The learned potential PET-MAD, first guess at the structure, which DFT may not use (12 atoms): 12 s on 4 vCPUs (Intel Xeon).", "r²SCAN single point, 6 runs (12 atoms): from 13 s (48 k-points) to 42 s (144 k-points) on 4 vCPUs (Intel Xeon), summing to 3.0 min.", "r²SCAN relaxation (12 atoms, 60 k-points, 12 steps): 25 s on 16 vCPUs (Intel Xeon).", "r²SCAN relaxation (12 atoms, 36 k-points, 6 steps): 27 s on 4 vCPUs (Intel Xeon).", "r²SCAN single point with band energies (12 atoms, 84 k-points, bands at 141 k-points): 14 s on 16 vCPUs (Intel Xeon).", "r²SCAN single point with band energies (12 atoms, 84 k-points, bands at 21 k-points): 28 s on 4 vCPUs (Intel Xeon).", "r²SCAN+SOC single point with band energies (12 atoms, 48 k-points, bands at 12 k-points): 12 s on 16 vCPUs (Intel Xeon).", "Together these used 30 vCPU-minutes."]}}